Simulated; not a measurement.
{"formula": "Rb4IBr3", "space_group": "I4/mmm", "property": "Bader charges", "method": {"name": "r²SCAN+rVV10, with Bader's analysis of the density", "program": "our DFT code", "known_error": "In our tests on over 100 crystals, our DFT code's and VASP's mean charges of an element differed by 0.01 e in the median, and by about 0.3 e at most, in perchlorates, where our DFT code's match a calculation with all the electrons."}, "notes": ["A Bader charge is not an oxidation state: in a salt it's usually smaller, and in an alloy it also counts how the atoms share the space.", "Our own script averages the atoms' charges, and gives any maximum of the density on a bond between two like atoms of a non-metal or metalloid to those atoms.", "The values leave out spin–orbit coupling.", "The remaining notes are on the crystal's structure and ground state.", "The gap of a halide in r²SCAN+rVV10 is typically 25 to 35% too narrow, by our tests.", "With spin–orbit coupling a gap in r²SCAN+rVV10 is usually too narrow, so it needn't be nearer the real one than the gap without."], "structure": {"cell": {"a": 6.984, "c": 13.924}, "sites": [["Rb", "4c", 0, 0.5, 0], ["Rb", "4e", 0, 0, 0.2587], ["I", "2a", 0, 0, 0], ["Br", "2b", 0, 0, 0.5], ["Br", "4d", 0, 0.5, 0.25]], "relaxed_in": "r²SCAN+rVV10", "starting_structure": "a calculated one from the Alexandria database"}, "values": {"mean_charges_e": {"Rb": 0.83, "I": -0.8, "Br": -0.84}, "mean_basin_volumes_Å3": {"Rb": 30.1, "I": 60.0, "Br": 50.6}}, "ground_state": {"method": "r²SCAN+rVV10", "program": "our DFT code", "energy_above_hull_meV_per_atom": 14, "magnetic_order": "none"}, "notes_on_the_results": {"notes": ["The basins leave out 2% of the cell, where the density is under 0.001 electrons per bohr³."]}, "run_times": {"this_property": ["Our DFT code, r²SCAN+rVV10 single point with Bader charges (8 atoms, 147 k-points): 24 s on 4 vCPUs (Intel Xeon)."]}}